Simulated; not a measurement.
{"formula": "Ca2PdH6", "space_group": "I4/mmm", "property": "Bader charges", "method": {"name": "r²SCAN, with Bader's analysis of the density", "program": "our DFT code", "known_error": "In our tests on over 100 crystals, our DFT code's and VASP's mean charges of an element differed by 0.01 e in the median, and by about 0.3 e at most, in perchlorates, where our DFT code's match a calculation with all the electrons."}, "notes": ["Sites are numbered by element in the order of the structure's list, and are given only where an element's atoms differ by 0.05 e or more.", "A Bader charge is not an oxidation state: in a salt it's usually smaller, and in an alloy it also counts how the atoms share the space.", "Our own script averages the atoms' charges, and gives any maximum of the density on a bond between two like atoms of a non-metal or metalloid to those atoms.", "Electrons between the atoms, as in an electride, count as an atom's unless the density has a maximum there."], "structure": {"cell": {"a": 3.672, "c": 13.272}, "sites": [["Ca", "4e", 0, 0, 0.3486], ["Pd", "2a", 0, 0, 0], ["H", "4c", 0, 0.5, 0], ["H", "4d", 0, 0.5, 0.25], ["H", "4e", 0, 0, 0.1255]], "relaxed_in": "r²SCAN", "starting_structure": "a calculated one, made by putting other elements into a structure from the Materials Project or the Crystallography Open Database and relaxing it with the learned potential PET-OMat"}, "values": {"mean_charges_e": {"Ca": 1.49, "Pd": -0.2, "H": -0.46}, "charges_of_unlike_sites_e": {"H1": -0.3, "H2": -0.72, "H3": -0.38}, "mean_basin_volumes_Å3": {"Ca": 12.9, "Pd": 18.8, "H": 7.5}}, "ground_state": {"method": "r²SCAN", "program": "our DFT code", "energy_above_hull_meV_per_atom": 0, "magnetic_order": "none"}, "run_times": {"this_property": ["Our DFT code, r²SCAN single point with Bader charges (9 atoms, 1,125 k-points): 13 s on 4 vCPUs (Intel Xeon)."]}}